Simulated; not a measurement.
{"formula": "Sn5Te6", "space_group": "C2/m", "property": "band gap", "method": {"name": "HSE06, without phonons or spin–orbit coupling, but for the values that name the coupling", "program": "dft", "known_error": "In our tests HSE06 closed several narrow gaps, of up to 0.3 eV, and an optical one of 0.75 eV. A zero can also be false where the real crystal has a lower symmetry."}, "notes": ["The calculation keeps the crystal's symmetry, so it could miss a gap that needs orbitals or charges to order, or atoms to pair."], "structure": {"cell": {"a": 7.529, "b": 13.087, "c": 7.614, "beta": 109.47}, "sites": [["Sn", "2a", 0, 0, 0], ["Sn", "4g", 0, 0.3253, 0], ["Sn", "4h", 0, 0.1609, 0.5], ["Te", "4i", 0.2528, 0, 0.7511], ["Te", "8j", 0.2454, 0.3352, 0.7455]], "relaxed_in": "r²SCAN+rVV10", "starting_structure": "a calculated one from the Alexandria database"}, "values": {"band_gap_eV": 0.0, "band_gap_with_spin_orbit_eV": 0.0}, "ground_state": {"method": "r²SCAN+rVV10", "program": "dft", "energy_above_hull_meV_per_atom": 14, "band_gap_eV": 0.0, "band_gap_with_spin_orbit_eV": 0.0, "magnetic_order": "none"}, "notes_on_the_results": {"notes": ["When HSE06 is made self-consistent with spin–orbit coupling, there is still no gap."]}, "run_times": {"this_property": ["HSE06 single point with band energies (11 atoms, 36 k-points, bands at 12 k-points): 4.2 min on 16 vCPUs (AMD EPYC).", "r²SCAN+SOC single point with band energies (11 atoms, 100 k-points, with a search for the band edges over many further k-points): 43 s on 16 vCPUs (AMD EPYC).", "HSE06+SOC single point with band energies (11 atoms, 36 k-points, bands at 3 k-points): 17 min on 32 vCPUs (AMD EPYC).", "r²SCAN single point (11 atoms, 3×3×3 k-mesh): 12 s on 4 vCPUs (AMD EPYC).", "r²SCAN single point (11 atoms, 294 k-points): 14 s on 16 vCPUs (AMD EPYC).", "r²SCAN single point with band energies (11 atoms, 135 k-points, bands at 211 k-points): 30 s on 16 vCPUs (AMD EPYC).", "Together these used 10 vCPU-hours."]}}